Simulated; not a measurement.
{"formula": "Y3Ga5O12", "space_group": "Ia-3d", "property": "sound speeds, the Debye temperature, and rough estimates of the thermal conductivity", "method": {"name": "Christoffel's equation for sound, starting from the crystal as relaxed in r²SCAN", "program": "dft", "run_in": "r²SCAN", "by_quantity": ["Debye temperature, longitudinal speed of sound, transverse speed of sound: r²SCAN, from the elastic constants"], "in_general": "The elastic constants, from strained cells in the ground state's own method, give the speeds and the Debye temperature. Cahill's model gives the conductivity of a glass, and Slack's formula a rough one for the crystal, with no scattering calculated and the anharmonicity guessed from Poisson's ratio. In our test on 51 measured crystals, with r²SCAN's elastic constants, Slack's was typically off by a factor of 2.6, either way. The ground state's own program gives the stresses. Our own scripts fit the elastic constants to them, and apply the published formulas."}, "structure": {"cell": {"a": 12.282}, "sites": [["Y", "24c", 0.125, 0, 0.25], ["Ga", "16a", 0, 0, 0], ["Ga", "24d", 0.375, 0, 0.25], ["O", "96h", 0.0276, 0.0552, 0.6499]], "relaxed_in": "r²SCAN", "starting_structure": "a measured one from the Crystallography Open Database"}, "values": {"longitudinal_sound_speed_of_a_polycrystal_in_km/s": 7.15, "shear_sound_speed_of_a_polycrystal_in_km/s": 3.94, "Debye_mean_of_the_sound_speeds_in_km/s": 4.39, "highest_sound_speed_in_any_direction_in_km/s": 7.21, "lowest_sound_speed_in_any_direction_in_km/s": 3.82, "acoustic_impedance_of_a_polycrystal_in_MRayl": 41.4, "Debye_temperature_from_the_elastic_constants_in_K": 578, "least_lattice_thermal_conductivity_at_300_K_by_Cahill's_model_in_W/(m_K)": 1.3, "lattice_thermal_conductivity_at_300_K_by_Slack's_formula_in_W/(m_K)": 3.6}, "notes_on_the_results": {"notes": ["Sound, from the elastic constants by the DFT code's r²SCAN: in a polycrystal 7.15 km/s lengthwise and 3.94 in shear, from a bulk modulus of 176 GPa, a shear modulus of 90.0 GPa and a density of 5.79 g/cm³. Its acoustic impedance is 41.4 MRayl.", "The three waves' speeds in km/s are 7.05, 4.03 and 4.03 along a. Over all directions they range from 3.82 to 7.21.", "Debye temperature: 578 K, from a mean speed of 4.39 km/s, which is over the single crystal's directions and weights the slowest waves most.", "Cahill's model gives 1.30 W/(m K) at 300 K for the conductivity that its lattice would have as a glass, which is roughly the least that it could have.", "Slack's formula gives 3.6 W/(m K) at 300 K, for 80 atoms in the primitive cell and a Grüneisen parameter of 1.66, which is only guessed from Poisson's ratio, 0.28. No scattering of phonons was calculated."]}, "run_times": {"this_calculation": ["r²SCAN relaxation in a fixed cell for the elastic constants, 2 runs (80 atoms, 3×3×3 k-mesh, 6 steps): 2.1 min each on 16 vCPUs (AMD EPYC)."]}}